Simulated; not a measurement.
{"material": "amorphous SiO₂/largely crystalline HfO₂ with an oxide layer of 50% Ga and 50% Sc", "family": "dipole layers between amorphous silica and largely crystalline hafnia", "design": {"dopant": "Ga", "codopant": "Sc", "share": 50}, "added_cations_1e14_per_cm2": {"Ga": 3.63, "Sc": 3.63}, "method": "Learned potentials made this structure. NEP89 quenched the two films, and PET-MAD relaxed them, and then, with every mass set to 25 u, melted the middle of the stack at 5000 K, held it at 3200 K for 4.5 ps, cooled it to 1400 K in 9 ps and then to 100 K, and relaxed it. r²SCAN at 500 eV (PAW, Γ point, dipole correction) then relaxed it for up to 12 steps, towards 0.12 eV/Å. Atoms tagged 0 stayed where the potentials put them, and those tagged 2 moved as one body. The undoped stacks' and crystalline oxides' values were calculated beforehand in the DFT code, with the same PAW files. A threshold shift is the vacuum step of a blank, which is the same stack with a layer of HfO₂, less this stack's.", "check_against_measurements": "This method missed its check: for six elements, differences between mean shifts were 0.32 V off, where 0.25 was allowed and predicting no change gives 0.44. That supports a large change's direction, and not its size. The other quantities are unchecked. No measured shift was compared for Ga. Measured with Sc alone, in other stacks: −0.05 V for a whole film of its oxide, with fixed charge taken out (Adachi et al., ECS Transactions 11(4), 157, 2007).", "limits": "There is no silicon channel, gate metal or fixed charge, and the layer was put at the interface by hand. The potentials have no explicit long-range electrostatics. PET-MAD's energies favour large dipoles more than r²SCAN's do, so it probably exaggerates differences between layers. The slab's free faces can set its gap. The melt's height is fixed by an assumed volume for each oxide, which the added thickness mostly repeats.", "note": "This is one small glass. Its step scatters from glass to glass by 0.6 to 1.2 V, depending on the layer, so only the mean of many is a prediction. A state's shares are as the DFT code divides it among the atoms, and another division would give other shares.", "zero_of_the_shifts": "The blank only adds HfO₂ to HfO₂, which should shift nothing, yet its vacuum step lies 0.26 ± 0.05 V from that of the stack with no layer, for an unknown cause. So the zero of these shifts is unsure by about that much, and those from the blank were mostly more negative than the measured ones. This layer's mean shift is negative from the blank and positive from the stack with no layer, so the calculation doesn't show which way it moves a threshold.", "threshold_shift_of_all_cells_V": {"mean": -0.052, "standard_error": 0.061, "cells": 126, "mean_from_the_stack_with_no_layer": 0.207}, "r2SCAN": {"vacuum_step_hafnia_less_silica_eV": -1.643, "slab_gap_eV": 4.087, "highest_filled_state_shares": {"O": 0.96, "Si": 0.0, "Hf": 0.04, "Sc": 0.0, "Ga": 0.0}, "lowest_empty_state_shares": {"O": 0.39, "Si": 0.0, "Hf": 0.58, "Sc": 0.04, "Ga": 0.0}, "threshold_shift_V": 0.221, "largest_force_left_eV_per_angstrom": 0.105, "dopants": {"Ga": {"effective_coordination_number": 3.93, "oxygen_bond_angstrom": 1.84, "share_of_its_oxygens_on_Si": 0.6, "share_of_its_oxygens_on_Hf": 0.4}, "Sc": {"effective_coordination_number": 4.86, "oxygen_bond_angstrom": 2.076, "share_of_its_oxygens_on_Si": 0.39, "share_of_its_oxygens_on_Hf": 0.67}}, "Si_O_Si_bridges": 40, "oxygens_on_one_Si": 16, "O_O_bonds": 0}, "structure_from_the_learned_potentials": {"cell_angstrom": [10.5, 10.5, 29.0], "elements": "O O Si O O O O O O Si Si O Si Si Si O O O Si O O O Si O O O Si Si O O Si O O O Si O Si O O Si O O O O O Si O Si O Si Si O O Si Si Si O O O O O Si O O O O Si Si O O O O Hf Hf O Hf O O Hf O Hf O O Hf Hf O Hf O Hf O O O O O O Hf O O O O O Hf O Hf O O Hf Hf O O Hf O O O O O O O O O Hf O O O O Hf O O Hf Hf Hf O O Hf O Hf Hf O O O O O Hf O O O Sc O Sc Ga O O O O Ga Ga O O Ga O O O Sc Sc", "tags": "10000100011111010100010000011110100100011101110110011100100100010010101011121212111122212122221111112211112121212221212212112212111122222222112211111111111111111111", "positions_angstrom": [[5.468, 4.342, 10.466], [2.27, 1.735, 8.674], [4.449, 5.534, 6.477], [8.019, 7.15, 5.484], [8.524, 3.012, 6.709], [0.731, 4.503, 10.733], [5.318, 6.712, 5.736], [0.569, 9.319, 8.924], [6.514, 10.289, 7.974], [2.88, 0.775, 9.854], [4.258, 5.004, 11.328], [5.884, 8.456, 10.085], [9.451, 1.713, 12.492], [1.596, 0.432, 12.58], [6.81, 8.898, 8.792], [8.87, 0.224, 12.37], [5.598, 1.404, 6.111], [8.328, 9.052, 9.418], [6.651, 0.181, 6.376], [6.735, 7.722, 7.682], [9.37, 0.597, 8.128], [4.882, 10.359, 15.028], [8.494, 4.187, 7.821], [1.124, 5.967, 8.6], [9.398, 8.479, 7.175], [2.342, 7.92, 7.453], [1.857, 1.486, 7.087], [9.756, 3.938, 10.45], [4.16, 1.365, 10.615], [3.866, 3.904, 12.455], [7.138, 2.168, 14.122], [7.057, 4.287, 8.522], [8.806, 5.1, 11.188], [2.818, 5.676, 6.383], [5.484, 4.293, 8.866], [1.131, 9.447, 13.077], [4.62, 2.615, 6.609], [8.17, 0.663, 5.94], [8.886, 5.684, 7.405], [8.512, 6.221, 12.346], [0.467, 1.535, 13.174], [7.254, 7.189, 11.949], [1.88, 10.378, 6.855], [4.739, 6.51, 11.757], [9.614, 2.475, 11.096], [1.602, 5.746, 10.162], [4.791, 5.529, 8.072], [3.706, 0.233, 16.128], [5.328, 8.893, 12.668], [1.972, 9.331, 8.088], [1.638, 6.504, 7.133], [2.353, 9.854, 15.909], [9.632, 7.44, 12.567], [5.771, 7.757, 11.563], [9.27, 1.555, 6.805], [6.573, 7.714, 6.062], [1.527, 7.013, 11.161], [0.367, 1.914, 6.528], [4.869, 4.063, 5.877], [7.624, 0.956, 15.086], [4.868, 2.918, 8.211], [9.285, 6.987, 6.523], [3.149, 9.836, 9.08], [6.804, 3.337, 15.224], [9.59, 3.572, 8.849], [6.321, 9.27, 5.59], [5.436, 9.002, 14.303], [9.541, 9.507, 8.431], [1.708, 0.509, 10.98], [3.066, 2.214, 6.29], [3.111, 5.202, 10.209], [0.346, 6.641, 6.132], [4.849, 1.773, 19.073], [8.15, 3.551, 19.346], [7.076, 8.829, 14.525], [3.097, 0.651, 21.979], [7.436, 10.028, 17.345], [8.346, 9.743, 21.5], [0.96, 8.42, 16.077], [6.595, 7.338, 23.513], [8.224, 10.301, 19.281], [5.232, 7.71, 18.287], [10.017, 3.268, 19.81], [4.564, 6.752, 16.703], [10.096, 5.898, 21.99], [3.092, 4.524, 23.464], [8.35, 3.234, 23.086], [5.598, 2.137, 17.23], [4.848, 8.486, 23.084], [0.031, 6.682, 17.027], [1.348, 7.015, 21.697], [4.845, 1.769, 21.693], [4.847, 7.017, 21.695], [3.094, 9.775, 23.447], [4.64, 7.856, 15.067], [8.542, 6.542, 18.611], [3.353, 1.826, 15.895], [3.34, 0.464, 19.93], [8.473, 2.664, 13.345], [3.042, 5.866, 19.868], [10.095, 7.337, 23.513], [3.097, 5.898, 21.99], [4.259, 10.418, 17.683], [1.412, 10.289, 19.292], [2.556, 6.999, 16.944], [10.066, 0.297, 19.912], [6.596, 5.901, 21.987], [7.646, 5.195, 15.645], [10.1, 2.084, 23.506], [5.754, 5.528, 15.526], [8.347, 8.488, 23.085], [8.276, 4.609, 17.597], [8.352, 4.493, 21.507], [1.351, 1.768, 21.688], [1.342, 9.74, 21.499], [6.267, 0.263, 19.798], [6.599, 9.78, 23.456], [2.712, 8.485, 19.483], [4.852, 9.741, 21.501], [10.101, 4.527, 23.464], [1.518, 6.798, 18.833], [3.096, 2.081, 23.513], [8.21, 1.756, 18.326], [10.227, 6.238, 19.74], [4.842, 4.491, 21.507], [4.846, 3.234, 23.088], [6.978, 5.684, 19.701], [6.597, 4.527, 23.458], [1.43, 3.338, 19.377], [4.525, 9.192, 19.375], [1.295, 5.307, 15.988], [1.46, 4.744, 17.977], [8.345, 7.017, 21.696], [10.098, 0.649, 21.98], [6.596, 2.087, 23.509], [1.347, 8.484, 23.084], [6.596, 0.652, 21.981], [3.099, 7.335, 23.516], [10.096, 9.778, 23.455], [8.348, 1.768, 21.693], [8.377, 8.396, 19.041], [6.197, 3.103, 19.7], [1.349, 3.233, 23.086], [1.347, 4.489, 21.505], [4.543, 4.874, 17.542], [2.893, 1.225, 13.223], [1.99, 2.699, 14.624], [0.442, 3.746, 15.235], [8.837, 9.158, 13.448], [7.207, 1.314, 16.819], [2.979, 4.365, 15.267], [8.314, 5.608, 13.829], [5.879, 1.897, 13.181], [3.534, 3.17, 19.464], [4.335, 2.092, 12.261], [1.018, 7.582, 12.785], [9.64, 9.035, 15.342], [1.447, 1.587, 18.475], [7.974, 8.759, 16.191], [7.774, 7.013, 16.686], [1.244, 6.968, 14.536], [0.726, 8.883, 18.048], [4.847, 4.83, 19.48], [4.767, 3.628, 16.009]]}, "structure_after_r2SCAN": {"cell_angstrom": [10.5, 10.5, 29.0], "elements": "O O Si O O O O O O Si Si O Si Si Si O O O Si O O O Si O O O Si Si O O Si O O O Si O Si O O Si O O O O O Si O Si O Si Si O O Si Si Si O O O O O Si O O O O Si Si O O O O Hf Hf O Hf O O Hf O Hf O O Hf Hf O Hf O Hf O O O O O O Hf O O O O O Hf O Hf O O Hf Hf O O Hf O O O O O O O O O Hf O O O O Hf O O Hf Hf Hf O O Hf O Hf Hf O O O O O Hf O O O Sc O Sc Ga O O O O Ga Ga O O Ga O O O Sc Sc", "tags": "10000100011111010100010000011110100100011101110110011100100100010010101011121212111122212122221111112211112121212221212212112212111122222222112211111111111111111111", "positions_angstrom": [[5.474, 4.328, 10.46], [2.27, 1.735, 8.674], [4.449, 5.534, 6.477], [8.019, 7.15, 5.484], [8.524, 3.012, 6.709], [0.647, 4.594, 10.786], [5.318, 6.712, 5.736], [0.569, 9.319, 8.924], [6.514, 10.289, 7.974], [2.853, 0.762, 9.838], [4.25, 4.948, 11.32], [5.825, 8.445, 10.012], [9.398, 1.634, 12.379], [1.547, 0.376, 12.51], [6.81, 8.898, 8.792], [8.808, 0.155, 12.191], [5.598, 1.404, 6.111], [8.325, 9.045, 9.42], [6.651, 0.181, 6.376], [6.735, 7.722, 7.682], [9.37, 0.597, 8.128], [4.692, 10.345, 14.823], [8.494, 4.187, 7.821], [1.124, 5.967, 8.6], [9.398, 8.479, 7.175], [2.342, 7.92, 7.453], [1.857, 1.486, 7.087], [9.725, 3.942, 10.433], [4.127, 1.356, 10.574], [3.932, 3.874, 12.481], [7.06, 2.078, 13.92], [7.057, 4.287, 8.522], [8.671, 5.074, 11.061], [2.818, 5.676, 6.383], [5.484, 4.293, 8.866], [1.165, 9.384, 13.006], [4.62, 2.615, 6.609], [8.17, 0.663, 5.94], [8.886, 5.684, 7.405], [8.439, 6.216, 12.197], [0.369, 1.412, 13.127], [7.207, 7.289, 11.9], [1.88, 10.378, 6.855], [4.711, 6.473, 11.692], [9.678, 2.463, 11.046], [1.606, 5.73, 10.144], [4.791, 5.529, 8.072], [3.52, 0.176, 15.929], [5.153, 8.911, 12.494], [1.972, 9.331, 8.088], [1.638, 6.504, 7.133], [2.162, 9.814, 15.709], [9.585, 7.404, 12.349], [5.677, 7.754, 11.473], [9.27, 1.555, 6.805], [6.573, 7.714, 6.062], [1.612, 7.049, 11.06], [0.367, 1.914, 6.528], [4.869, 4.063, 5.877], [7.56, 0.888, 14.891], [4.868, 2.918, 8.211], [9.285, 6.987, 6.523], [3.149, 9.836, 9.08], [6.62, 3.265, 14.952], [9.59, 3.572, 8.849], [6.321, 9.27, 5.59], [5.231, 8.982, 14.125], [9.541, 9.507, 8.431], [1.647, 0.494, 10.919], [3.066, 2.214, 6.29], [3.069, 5.068, 10.224], [0.346, 6.641, 6.132], [4.678, 1.671, 18.804], [7.991, 3.45, 19.069], [6.852, 8.783, 14.355], [2.931, 0.529, 21.676], [7.204, 9.93, 17.099], [8.18, 9.621, 21.197], [0.777, 8.355, 15.813], [6.429, 7.216, 23.21], [8.064, 10.2, 19.003], [5.044, 7.586, 18.002], [9.857, 3.139, 19.535], [4.353, 6.654, 16.421], [9.93, 5.777, 21.687], [2.926, 4.403, 23.161], [8.184, 3.112, 22.783], [5.44, 2.068, 16.962], [4.682, 8.364, 22.781], [-0.198, 6.604, 16.803], [1.182, 6.893, 21.395], [4.679, 1.648, 21.39], [4.681, 6.895, 21.392], [2.928, 9.653, 23.144], [4.396, 7.829, 14.834], [8.408, 6.442, 18.31], [3.167, 1.766, 15.776], [3.176, 0.36, 19.642], [8.4, 2.602, 13.184], [2.887, 5.764, 19.578], [9.929, 7.215, 23.21], [2.93, 5.776, 21.687], [4.118, 10.325, 17.44], [1.25, 10.196, 18.991], [2.346, 6.915, 16.693], [9.91, 0.186, 19.617], [6.43, 5.779, 21.684], [7.448, 5.11, 15.406], [9.934, 1.963, 23.204], [5.553, 5.46, 15.232], [8.18, 8.367, 22.782], [8.119, 4.51, 17.316], [8.185, 4.371, 21.204], [1.184, 1.647, 21.385], [1.176, 9.619, 21.197], [6.108, 0.153, 19.522], [6.433, 9.659, 23.153], [2.555, 8.39, 19.196], [4.686, 9.62, 21.198], [9.935, 4.405, 23.161], [1.351, 6.708, 18.578], [2.93, 1.959, 23.21], [8.06, 1.642, 18.072], [10.058, 6.123, 19.48], [4.676, 4.369, 21.204], [4.68, 3.112, 22.785], [6.814, 5.587, 19.413], [6.431, 4.406, 23.155], [1.264, 3.238, 19.099], [4.368, 9.078, 19.095], [1.05, 5.227, 15.753], [1.269, 4.663, 17.729], [8.179, 6.896, 21.393], [9.932, 0.528, 21.677], [6.43, 1.966, 23.206], [1.181, 8.363, 22.782], [6.43, 0.53, 21.678], [2.933, 7.213, 23.213], [9.93, 9.657, 23.152], [8.182, 1.647, 21.39], [8.308, 8.318, 18.659], [6.04, 2.995, 19.416], [1.183, 3.112, 22.783], [1.181, 4.368, 21.202], [4.362, 4.78, 17.257], [2.803, 1.223, 13.149], [1.738, 2.573, 14.557], [0.176, 3.654, 15.066], [8.554, 9.04, 13.185], [7.026, 1.216, 16.584], [2.729, 4.26, 15.066], [8.233, 5.598, 13.665], [5.869, 1.698, 12.943], [3.369, 3.07, 19.177], [4.269, 2.051, 12.214], [0.952, 7.576, 12.626], [9.435, 8.91, 15.063], [1.289, 1.493, 18.177], [7.803, 8.662, 15.981], [7.56, 6.913, 16.418], [1.069, 6.871, 14.34], [0.553, 8.79, 17.773], [4.702, 4.734, 19.18], [4.574, 3.545, 15.726]]}, "run_times": ["melt and quench of 2 cells with the learned potential PET-MAD, 64 runs (164 atoms): 2,582 to 6,351 s each on 4 vCPUs (AMD EPYC, Intel Xeon).", "r²SCAN relaxation, 127 runs (164 atoms): 113 to 1,102 s each on 16 vCPUs (AMD EPYC, Intel Xeon).", "HSE06 single point, 4 runs (164 atoms): 692 to 893 s each on 16 vCPUs (AMD EPYC, Intel Xeon)."]}